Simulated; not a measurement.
{"title": "Si₂H₆(g) → SiH₃* + SiH₃*, at the two atoms of one dimer (bare Ge and bare B) on otherwise H-covered Ge(001)-2×1", "sort": "dissociative adsorption", "process": "epitaxy on Ge from the vapour, or its doping, pretreatment or contamination", "equation": "Si₂H₆(g) → SiH₃* + SiH₃*", "surface": "H-covered Ge(001)-2×1: rows of dimers, eight to a cell. Each dangling bond bears H, except at the reacting site. The site is the two atoms of one dimer (Ge and B), which are bare. What it costs to uncover a site isn't counted. In the equation, * marks a group on the surface.", "molecules": ["disilane"], "series": [{"series": "dissociative adsorption, as the site's atoms change (reaction: Si₂H₆(g) → SiH₃* + SiH₃*; crystal: Ge; face: (001)-2×1; cover of the other sites: H; site: the two atoms of one dimer)", "what_changes": "the site's atoms", "here": "at the two atoms of one dimer (bare Ge and bare B)"}, {"series": "dissociative adsorption, as the reaction changes (crystal: Ge; face: (001)-2×1; cover of the other sites: H; at the two atoms of one dimer (bare Ge and bare B))", "what_changes": "the reaction", "here": "Si₂H₆(g) → SiH₃* + SiH₃*"}], "method": {"slab": "The slab has 7 atomic layers, and was built at the bulk's r²SCAN+rVV10 lattice constants. Its lowest two layers are held, as is the underside's ending of H. The top's reconstruction and cover were chosen, and weren't tested against others. For this record DFT relaxed all but the 64 held atoms of the slab's 158 (BGe₁₁₁H₄₆), in a periodic cell of 16.00 by 16.00 Å at 90° (2.56 nm²) that is 25 Å high.", "dft": "Plane-wave PAW DFT in our DFT code, with a cutoff of 510 eV (around which the plane waves fade out), the single k-point (0.25, 0.25), Gaussian smearing of 0.02 eV and a dipole correction. Each gas is one molecule in a box, at the same cutoff. Structures were converged on r²SCAN+rVV10's own forces, to 0.03 eV/Å unless a doubt says otherwise, by our optimiser, in which a learned potential only chooses the next point. Each energy is then a single point with a search for lower electronic states, magnetic ones included. The values in HSE06-D3(BJ), rev-vdW-DF2 and RPBE are such single points on r²SCAN+rVV10's structures, and not those methods' own minima or saddles. RPBE has no dispersion term, so can put a state that dispersion binds, as it does a large adsorbed molecule, far too high.", "search": "Paths were searched with the potential PET-MAD (PET-MAD-S 1.6, learned from r²SCAN without spin), with D3(BJ) added. From 2 choices of reacting atoms it relaxed 240 poses with the bonds half made, tried to climb from 4 of them to saddles, and drove the bonds from 78 other starts, and found 0 paths. The choices were of these sorts: SiH₃ goes to the Ge atom and SiH₃ to the B atom; SiH₃ goes to the B atom and SiH₃ to the Ge atom. A path, or another reaction altogether, may exist.", "zero_point_terms": "They are harmonic, from the vibrations of 14 atoms at and around the reacting bonds, with all the others held. Each is for r²SCAN+rVV10's own states, and needn't suit a method whose value is between others."}, "known_errors": ["This sort of step missed our check against measurements. Against 3 measured activation energies of hydrides' and HCl's sticking on Si(001) and Ge(001), with zero-point terms added and the lowest of our mechanisms for each, r²SCAN+rVV10 was off by 0.33 eV on average (98% of their mean size), and too low in each. On the same structures the error was 0.26 eV (77%) in HSE06-D3(BJ), 0.21 eV (62%) in rev-vdW-DF2, 0.19 eV (57%) in RPBE. An apparent activation energy of sticking is only a rough measure of the saddle's energy from the gas.", "In 94 random steps of this kind, a second search with two to four times the tries found a path more than 0.1 eV lower, or one with no barrier, in 6, where barriers averaged 1.0 eV. Six slower ones hadn't ended, and neither search can find a mechanism that wasn't among its routes.", "On our structures, mostly of non-metals, VASP's single points repeated 133 of r²SCAN+rVV10's barriers to 0.008 eV on average (1% of their mean size), and 159 reaction energies to 0.012 eV (1%). A finer k-mesh moved such values by under 0.01 eV on average (under 1%), and by 0.17 eV at most.", "Energies are electronic ones, extrapolated to no smearing, with no zero-point, thermal or entropy terms and no spin–orbit coupling. They hold for this slab and coverage, and the slab's size wasn't varied for this case."], "doubts": ["Some of these results are doubtful; see the notes after them."], "reacting_bonds": {"where_the_product's_search_began": "SiH₃ goes to the Ge atom and SiH₃ to the B atom", "bonds_to_form": ["Si159–Ge11", "Si160–B12"], "bonds_to_break": ["Si159–Si160"]}, "outcome": "No path for this step was found, so the barrier is unknown. One search ended thus: “The search with the potential found no path.” The product is the lowest that a separate search with the potential found, relaxed by DFT.", "values": [{"quantity": "barrier", "definition": "No path was found.", "eV": null}, {"quantity": "reaction energy", "definition": "The energy of the surface after the step less that of the reactants apart. It's negative where the step releases energy.", "eV": {"r²SCAN+rVV10": -1.75, "HSE06-D3(BJ)": -1.89, "rev-vdW-DF2": -1.78, "RPBE": -1.08}, "agreement": "The slab's 3 methods with dispersion agree on the sign, and span 0.14 eV, or 8% of r²SCAN+rVV10's value. RPBE, without dispersion, has the same sign as r²SCAN+rVV10.", "zero_point_term_to_add_eV": {"r²SCAN+rVV10": 0.03}}], "notes": ["HSE06-D3(BJ)'s values are less sure, since the program warned of the surface after the step (gap may close)."], "states": {"about": "All of these are r²SCAN+rVV10's, unless a key names another method. An atom's number is its place in the cell, and a bonded neighbour is any atom within about 1.3 times the sum of the covalent radii, which at a saddle can be a mere contact. Energies count from the surface before the step, with any arriving gas far away. Stiff vibrations are the harmonic ones above 1300 cm⁻¹, of the atoms around the reacting bonds alone. Bader's charges are left out where their basins were doubtful, and on a slab with covalent bonds between like atoms, where their signs can mislead. Löwdin's are on another scale, and are too positive by the electrons that their orbitals miss, as their mean shows. Atoms' moments are Hirshfeld's. A slab's gap and edges are those of the whole thin slab at its k-points, surface states and underside included, so they aren't the material's own. Those points omit Γ, so they can overstate even the slab's gap, and serve only to compare states. Where a molecule has no bound empty level, its LUMO is a state of its box. The dipole is the whole cell's, and is positive where its positive end is on top.", "in_order": [{"state": "the surface before the step", "is": "a minimum", "bonded_neighbours_Å": {"Ge11": "B12 2.07, Ge23 2.45, Ge27 2.45", "B12": "Ge28 2.07, Ge24 2.07, Ge11 2.07"}, "loewdin_charges_e": {"Ge11": 0.18, "B12": -0.38, "mean of all atoms": 0.03}, "moments_muB": {"cell": 1.0, "Ge11": 0.44, "B12": 0.14}, "gap_eV": {"r²SCAN+rVV10": 0.7, "HSE06-D3(BJ)": 0.99}, "band_edges_from_the_vacuum_eV": {"r²SCAN+rVV10": {"highest_filled": -4.89, "lowest_empty": -4.19}, "HSE06-D3(BJ)": {"highest_filled": -5.01, "lowest_empty": -4.02}}, "dipole_e_Å": 0.2}, {"state": "the arriving gas", "is": "a molecule of Si₂H₆", "lengths_Å": {"Si159–Si160": 2.34}, "stiff_vibrations_per_cm": [2209, 2214, 2215, 2216, 2224, 2225], "bonded_neighbours_Å": {"Si159": "H164 1.48, H165 1.48, H166 1.48, Si160 2.34", "Si160": "H163 1.48, H162 1.48, H161 1.48, Si159 2.34"}, "loewdin_charges_e": {"Si159": 0.4, "Si160": 0.4, "mean of all atoms": 0.05}, "homo_lumo_gap_eV": {"r²SCAN+rVV10": 7.19, "HSE06-D3(BJ)": 7.45}}, {"state": "the surface after the step", "is": "a minimum", "energy_eV": -1.75, "lengths_Å": {"Si159–Ge11": 2.38, "Si160–B12": 2.0, "Si159–Si160": 4.0}, "stiff_vibrations_per_cm": [2149, 2161, 2164, 2188, 2205, 2211], "bonded_neighbours_Å": {"Ge11": "B12 2.16, Si159 2.38, Ge27 2.48, Ge23 2.48", "B12": "Si160 2.00, Ge24 2.11, Ge28 2.12, Ge11 2.16", "Si159": "H165 1.49, H164 1.49, H166 1.49, Ge11 2.38", "Si160": "H163 1.49, H161 1.49, H162 1.50, B12 2.00"}, "loewdin_charges_e": {"Ge11": 0.12, "B12": -0.68, "Si159": 0.41, "Si160": 0.52, "mean of all atoms": 0.03}, "moments_muB": {"cell": 0.5}, "gap_eV": {"r²SCAN+rVV10": 0.02, "HSE06-D3(BJ)": 0.13}, "band_edges_from_the_vacuum_eV": {"HSE06-D3(BJ)": {"highest_filled": -5.46, "lowest_empty": -5.33}}, "dipole_e_Å": -0.17}]}, "structures": {"about": "Positions in Å of the reacting groups and the atoms that hold them, with the vacuum along +z. The slab is periodic in its plane, so two bonded atoms may be printed a cell apart. The minima and saddles are r²SCAN+rVV10's.", "the surface before the step": "Ge11 9.08 8.00 15.08; B12 11.11 8.00 14.69; Ge23 8.11 5.99 14.07; Ge24 11.86 6.16 14.12; Ge27 8.11 10.01 14.07; Ge28 11.87 9.84 14.12", "the surface after the step": "Ge11 9.09 8.00 15.29; B12 11.24 8.00 15.13; Ge23 8.16 6.05 14.07; Ge24 11.80 6.23 14.12; Ge27 8.16 9.95 14.07; Ge28 11.80 9.77 14.12; Si159 8.09 8.00 17.44; Si160 12.06 8.00 16.95; H161 11.66 6.82 17.77; H162 13.55 7.98 16.89; H163 11.69 9.21 17.75; H164 8.41 6.76 18.19; H165 8.52 9.17 18.25; H166 6.61 8.07 17.25"}, "notes_on_the_results": {"doubts": ["In the surface after the step the total moment doesn't fit the number of electrons, since levels are partly filled. That is no true spin state of one reacting site."]}, "run_times": ["relaxations with the learned potential PET-MAD and D3(BJ) (158 atoms): 46 s on 8 vCPUs (Intel Xeon).", "search for the step's paths with the learned potential PET-MAD and D3(BJ), 2 runs (166 atoms): 6,643 to 12,372 s each on 16 vCPUs (AMD EPYC).", "search for the lowest product with the learned potential PET-MAD and D3(BJ) (166 atoms): 698 s on 16 vCPUs (AMD EPYC).", "a run of our DFT code that needed more memory, 4 runs (158 to 166 atoms): 623 to 1,332 s each on 16 vCPUs (AMD EPYC, Intel Xeon).", "r²SCAN+rVV10 relaxation in our DFT code, with the learned potential PET-MAD choosing the steps, 2 runs (158 to 166 atoms): 417 to 904 s each on 32 vCPUs (AMD EPYC, Intel Xeon).", "r²SCAN+rVV10 single point in our DFT code, with a search for lower electronic states, 2 runs (158 to 166 atoms): 555 to 1,535 s each on 16 vCPUs (AMD EPYC, Intel Xeon).", "r²SCAN+rVV10 relaxation of a molecule in our DFT code, with the learned potential PET-MAD choosing the steps (8 atoms): 16 s on 8 vCPUs (AMD EPYC).", "r²SCAN+rVV10 single point of a molecule in our DFT code, with a search for lower electronic states (8 atoms): 25 s on 8 vCPUs (AMD EPYC).", "rev-vdW-DF2 single point of a molecule in our DFT code, with a search for lower electronic states (8 atoms): 11 s on 8 vCPUs (AMD EPYC).", "RPBE single point of a molecule in our DFT code, with a search for lower electronic states (8 atoms): 6 s on 8 vCPUs (AMD EPYC).", "HSE06-D3(BJ) single point of a molecule in our DFT code, with a search for lower electronic states (8 atoms): 13 s on 8 vCPUs (AMD EPYC).", "rev-vdW-DF2 single point in our DFT code, with a search for lower electronic states, 2 runs (158 to 166 atoms): 181 to 409 s each on 16 vCPUs (AMD EPYC, Intel Xeon 6975P-C).", "RPBE single point in our DFT code, with a search for lower electronic states, 2 runs (158 to 166 atoms): 269 to 286 s each on 16 vCPUs (AMD EPYC).", "HSE06-D3(BJ) single point in our DFT code, with a search for lower electronic states, 2 runs (158 to 166 atoms): 39 to 41 s each on one H100.", "r²SCAN+rVV10 force constants by finite differences in our DFT code, 2 runs (158 to 166 atoms): 4,095 to 4,149 s each on 32 vCPUs (AMD EPYC 9755, Intel Xeon).", "r²SCAN+rVV10 force constants by finite differences in our DFT code (8 atoms): 80 s on 8 vCPUs (AMD EPYC)."]}